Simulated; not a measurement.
{"formula": "Pd6PtAu2", "space_group": "C2/m", "property": "orbital make-up of the electronic states", "method": {"name": "r²SCAN, with Löwdin's projections of the states", "program": "our DFT code", "known_error": "In our tests on 61 crystals, our DFT code and VASP agreed within 0.05 eV on a centre and 1 point on a share nine times in ten, but another choice of orbitals often changes a share by 10 to 60% of itself, and typically moves a centre by 0.1 eV, or by 0.3 for an early metal's d and 0.7 for a metal's p."}, "notes": ["Our DFT code projects the states on free atoms' orbitals, made orthogonal by Löwdin's method, and our own script averages over energy, so counts and shares are approximate.", "A shell's centre is the mean energy of the middle 80% of its filled states, over all its element's atoms, and its marks are the means around their 10% and 90% points. Its count includes its share of the bonds, so a formally empty shell has one too.", "Energies are from the Fermi level, and states are counted down to −12 eV. A shell may have gaps between its marks, so its centre is a mean and needn't be a level. Weight in a distant band can pull a mark far out, and the centre too.", "Densities of states are of both spins, and are converged to about 5%, except beside narrow peaks and in dips. Those at the Fermi level are averaged over about 0.1 eV, so beside a steep edge they take in its tail.", "The rest of the states lies in shells that aren't named, such as most elements' outer s, or in no orbital, as between the atoms. Most metals' empty p shells aren't projected on, so their neighbours' counts and shares take in part of that weight.", "These states are calculated without spin–orbit coupling, which would split Au 5d and Pt 5d."], "caution": "The crystal's structure or ground state is in some doubt; see the notes after the results.", "values": {"filled_shells": {"Pd 4d": {"electrons_per_atom": 9.3, "centre_eV": -2.41, "lower_mark_eV": -4.8, "upper_mark_eV": -0.5}, "Pt 5d": {"electrons_per_atom": 8.9, "centre_eV": -2.89, "lower_mark_eV": -4.9, "upper_mark_eV": -0.4}, "Au 5d": {"electrons_per_atom": 9.7, "centre_eV": -4.01, "lower_mark_eV": -5.7, "upper_mark_eV": -1.4}}, "states_at_the_fermi_level_per_eV_per_atom": 1.11, "mean_states_per_eV_per_atom_in_ranges_from_the_fermi_level": {"−1.5 to 0 eV": 1.7, "−0.3 to 0 eV": 1.63, "0 to 0.3 eV": 0.81, "0 to 1.5 eV": 0.4}, "shares_at_the_fermi_level_percent": {"Pd 4d": 73, "Pt 5d": 16, "Au 5d": 5, "the rest": 7}, "states_at_the_fermi_level_per_eV_per_atom_of_its_element": {"Pd 4d": 1.21, "Pt 5d": 1.55, "Au 5d": 0.26}}, "structure": {"cell": {"a": 8.869, "b": 3.957, "c": 8.415, "beta": 108.75}, "sites": [["Pd", "4i", 0.0032, 0, 0.6722], ["Pd", "4i", 0.3302, 0, 0.1076], ["Pd", "4i", 0.3391, 0, 0.7843], ["Pt", "2a", 0, 0, 0], ["Au", "4i", 0.3325, 0, 0.4416]], "relaxed_in": "r²SCAN", "starting_structure": "a calculated one from the Alexandria database"}, "ground_state": {"method": "r²SCAN", "program": "our DFT code", "energy_above_hull_meV_per_atom": 16, "magnetic_order": "ferromagnetic", "kind_of_order_is_decided_in_this_method": false}, "notes_on_the_results": {"notes": ["Within 1.5 eV of the Fermi level the density of states, per eV and atom and averaged over about 0.1 eV, is highest (2.04) at −0.40 eV. Within 1.5 eV of the Fermi level it is lowest (0.25) at +1.10 eV.", "The remaining notes are on the crystal's structure and ground state.", "The magnetic order is undecided, since the lowest states are too close to rank with confidence. DFT often gives a metal weak moments that the real one lacks, so this one's may not be real.", "The moments vanish in a run with spin–orbit coupling, so the magnetic order that is given may exist only without it."]}, "run_times": {"this_property": ["Our DFT code, r²SCAN single point with density of states (9 atoms, 10×10×10 k-mesh, 18×18×18 k-mesh for the density of states, spin-polarised): 26 min on 16 vCPUs (AMD EPYC)."]}}